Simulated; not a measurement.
{"formula": "Hg4CdTeSe4", "space_group": "I-4m2", "property": "shifts of the vibrations at Γ with pressure", "method": {"name": "harmonic modes at Γ, from force constants by displacements in r²SCAN+rVV10, in cells with 2% less and more volume, with the shape and atoms relaxed", "program": "The DFT code, with our own scripts for the modes and their slopes", "known_error": "In our only test on a metal, Sb, the slope was nearly twice the measured one, while in 14 insulators without moments, half of 62 measured slopes, all under 10 cm⁻¹ per GPa, were met within 0.4."}, "notes": ["A Grüneisen parameter is −d ln ν/d ln V, and a slope is that times the frequency over the bulk modulus, both at zero pressure and 0 K.", "Under 50 cm⁻¹ neither a Grüneisen parameter nor a slope counts as a value, since a small error in the forces can change them much.", "In our tests, two codes' Grüneisen parameters differed by up to 0.15 for lines above 170 cm⁻¹, and mostly by up to 0.4 for those from 90 to 150, and none under 90 was compared. For a line near 90 cm⁻¹ that pressure softens fast, they were −5.9 and −4.4.", "In our tests on 20 non-magnetic metals in r²SCAN, 1.5 times the k-points along each axis changed the highest line's Grüneisen parameter by 3% or less in 18, and by 10 and 14% in the other two.", "The k-points can move a metal's low modes far: in our tests a denser mesh raised one by half in one metal, and made a large imaginary one real in another.", "Wavevectors q are in the reciprocal axes of the conventional cell.", "The values leave out spin–orbit coupling."], "caution": "Some of these results are doubtful; see the notes after them.", "values": {"highest_mode_slope_cm-1_per_GPa": 7.0, "highest_mode_gruneisen_parameter": 1.99, "least_gruneisen_parameter_of_modes_from_50_cm-1": 1.34, "modes": [{"frequency_cm-1": 5, "symmetry": "E", "allowed_in": "Raman and infrared", "gruneisen_parameter": null, "slope_cm-1_per_GPa": null, "kinetic_energy_and_motion": "Hg 81%"}, {"frequency_cm-1": 20, "symmetry": "E", "allowed_in": "Raman and infrared", "gruneisen_parameter": null, "slope_cm-1_per_GPa": null, "kinetic_energy_and_motion": "Hg 81%"}, {"frequency_cm-1": 21, "symmetry": "E", "allowed_in": "Raman and infrared", "gruneisen_parameter": null, "slope_cm-1_per_GPa": null, "kinetic_energy_and_motion": "Hg 80%, Se 16%"}, {"frequency_cm-1": 31, "symmetry": "E", "allowed_in": "Raman and infrared", "gruneisen_parameter": null, "slope_cm-1_per_GPa": null, "kinetic_energy_and_motion": "Cd 53%, Se 29%, Hg 16%"}, {"frequency_cm-1": 56, "symmetry": "A1", "allowed_in": "Raman", "gruneisen_parameter": 1.5, "slope_cm-1_per_GPa": 1.6, "kinetic_energy_and_motion": "Hg 80%, Se 20%"}, {"frequency_cm-1": 58, "symmetry": "B2", "allowed_in": "Raman and infrared", "gruneisen_parameter": 1.5, "slope_cm-1_per_GPa": 1.7, "kinetic_energy_and_motion": "Hg 55%, Cd 16%, Se 15%"}, {"frequency_cm-1": 91, "symmetry": "A1", "allowed_in": "Raman", "gruneisen_parameter": 1.4, "slope_cm-1_per_GPa": 2.4, "kinetic_energy_and_motion": "Hg 96%"}, {"frequency_cm-1": 100, "symmetry": "B2", "allowed_in": "Raman and infrared", "gruneisen_parameter": 1.5, "slope_cm-1_per_GPa": 2.9, "kinetic_energy_and_motion": "Hg 48%, Cd 31%, Se 17%"}, {"frequency_cm-1": 117, "symmetry": "E", "allowed_in": "Raman and infrared", "gruneisen_parameter": 2.3, "slope_cm-1_per_GPa": 5.1, "kinetic_energy_and_motion": "Te 50%, Hg 31%, Se 18%"}, {"frequency_cm-1": 127, "symmetry": "B2", "allowed_in": "Raman and infrared", "gruneisen_parameter": 2.0, "slope_cm-1_per_GPa": 5.1, "kinetic_energy_and_motion": "Te 33%, Hg 28%, Se 26%"}, {"frequency_cm-1": 138, "symmetry": "E", "allowed_in": "Raman and infrared", "gruneisen_parameter": 2.2, "slope_cm-1_per_GPa": 6.0, "kinetic_energy_and_motion": "Se 67%, Hg 20%; stretches Hg–Se"}, {"frequency_cm-1": 146, "symmetry": "E", "allowed_in": "Raman and infrared", "gruneisen_parameter": 2.2, "slope_cm-1_per_GPa": 6.4, "kinetic_energy_and_motion": "Se 74%, Hg 16%; stretches Hg–Se"}, {"frequency_cm-1": 149, "symmetry": "B2", "allowed_in": "Raman and infrared", "gruneisen_parameter": 1.6, "slope_cm-1_per_GPa": 4.8, "kinetic_energy_and_motion": "Se 49%, Te 39%"}, {"frequency_cm-1": 159, "symmetry": "E", "allowed_in": "Raman and infrared", "gruneisen_parameter": 2.0, "slope_cm-1_per_GPa": 6.3, "kinetic_energy_and_motion": "Se 82%; stretches Hg–Se"}, {"frequency_cm-1": 164, "symmetry": "A1", "allowed_in": "Raman", "gruneisen_parameter": 1.4, "slope_cm-1_per_GPa": 4.5, "kinetic_energy_and_motion": "Se 80%, Hg 20%; stretches Hg–Se"}, {"frequency_cm-1": 168, "symmetry": "A1", "allowed_in": "Raman", "gruneisen_parameter": 1.4, "slope_cm-1_per_GPa": 4.6, "kinetic_energy_and_motion": "Se 95%; stretches Hg–Se"}, {"frequency_cm-1": 178, "symmetry": "B2", "allowed_in": "Raman and infrared", "gruneisen_parameter": 1.34, "slope_cm-1_per_GPa": 4.6, "kinetic_energy_and_motion": "Se 69%, Cd 28%; stretches Cd–Se and Hg–Se"}, {"frequency_cm-1": 180, "symmetry": "E", "allowed_in": "Raman and infrared", "gruneisen_parameter": 1.99, "slope_cm-1_per_GPa": 7.0, "kinetic_energy_and_motion": "Se 70%, Cd 28%; stretches Cd–Se"}], "bulk_modulus_GPa": 51, "percent_change_of_axes_for_1_percent_of_volume": {"a": 0.32, "c": 0.37}}, "structure": {"cell": {"a": 4.404, "c": 30.912}, "sites": [["Hg", "4e", 0, 0, 0.1942], ["Hg", "4e", 0, 0, 0.4037], ["Cd", "2a", 0, 0, 0], ["Te", "2c", 0, 0.5, 0.25], ["Se", "4f", 0, 0.5, 0.0476], ["Se", "4f", 0, 0.5, 0.6452]], "relaxed_in": "r²SCAN+rVV10", "starting_structure": "a calculated one, made by putting other elements into a structure from the Materials Project or the Crystallography Open Database and relaxing it with the learned potential PET-OMat"}, "ground_state": {"method": "r²SCAN+rVV10", "program": "dft", "energy_above_hull_meV_per_atom": 23, "magnetic_order": "none"}, "notes_on_the_results": {"notes": ["The line at 5 cm⁻¹ would turn imaginary within the range of volume, so its slope holds only close to the relaxed crystal.", "If it's really a metal, free electrons largely hide the infrared lines.", "The lowest frequency is too near zero to tell whether the crystal would distort, since for such a vibration a real one under 20 cm⁻¹ can't be told from an imaginary one.", "Its harmonic spectrum, by frozen waves, leaves it unsettled whether any mode is imaginary. The lowest came out at 1i cm⁻¹ at the zone-boundary point q = (0, 0, 1).", "The remaining notes are on the crystal's structure and ground state.", "The ground state's bands, in r²SCAN+rVV10, touch or overlap only slightly, and that functional can close a real gap."]}, "run_times": {"this_property": ["r²SCAN+rVV10 relaxation in a fixed cell, 5 runs (10 atoms, 288 k-points): from 11 s (1 step) to 28 s (3 steps) on 16 vCPUs, summing to 80 s.", "r²SCAN+rVV10 finite-difference Γ-point phonons with their ground state, 3 runs (10 atoms, 288 k-points): 6.7 to 14 min each on 16 vCPUs, summing to 32 min.", "Together these used 9.0 vCPU-hours."]}}